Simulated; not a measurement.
{"formula": "BiUTiO6", "space_group": "P-31c", "property": "effective masses", "method": {"name": "r²SCAN+U without spin–orbit coupling or phonons, as the bare bands' conductivity masses, averaged over each edge's carriers at 300 K", "program": "The DFT code and BoltzTraP2 26.3.1"}, "notes": ["A carrier's mass is the harmonic mean over directions.", "The distance to the next band is the least at one k-point, among the states within 0.1 eV of the edge.", "A density-of-states mass is that of one band with both spins which would hold as many carriers.", "The moments are held in their order, which a real crystal may have lost at 300 K. Another order, even of nearly the same energy, can halve or double a heavy mass.", "These masses can depend strongly on the U, and with the same U two codes differed by a quarter in one of our tests. Real carriers in such a crystal may hop as small polarons, which are left out.", "In reality an actinide's 5f bands are much changed by spin–orbit coupling and by correlation, which are left out, so the figures for any edge that is made of them are only a rough guide.", "Coordinates of k are in the reciprocal axes of the conventional cell.", "The remaining notes are on the crystal's structure and ground state.", "The ground state's moments on uranium are the spins alone, without the orbital moments that spin–orbit coupling brings. The real moments on uranium, and their order, may be quite different, or they may vanish.", "In our tests on UO₂, CeO₂ and CeF₃, the gap in r²SCAN+U was about 1 to 3 eV too narrow (against the measured gaps in Chen and Kaltsoyannis, J. Phys. Chem. C 126, 11426, 2022; Lukens et al., Chemical Science, 2023; and Itoh et al., Journal of Luminescence, 2009).", "With spin–orbit coupling a gap in r²SCAN+U is usually too narrow, so it needn't be nearer the real one than the gap without.", "r²SCAN+U can choose the wrong magnetic order, or give one to a crystal that really has none."], "caution": "Some of these results are doubtful; see the notes after them.", "values": {"electron_mass_mₑ": 3.4, "electron_masses_by_direction_mₑ": {"in the ab plane": 3.2, "along c": 3.7}, "electron_density_of_states_mass_mₑ": 2.9, "effective_density_of_conduction_states_at_300_K_per_cm3": 1.2e+20, "conduction_bottom_at": "near k = (0.65, −0.31, 0.34)", "distance_to_the_next_conduction_band_of_its_spin_eV": 0.02, "distance_to_the_conduction_bottom_of_the_other_spin_eV": 0.13, "hole_mass_mₑ": 36, "hole_masses_by_direction_mₑ": {"in the ab plane": 35, "along c": 38}, "hole_density_of_states_mass_mₑ": 19, "effective_density_of_valence_states_at_300_K_per_cm3": 2e+21, "valence_top_at": "Γ", "distance_to_the_next_valence_band_of_its_spin_eV": 0.0, "distance_to_the_valence_top_of_the_other_spin_eV": 0.41}, "structure": {"cell": {"a": 5.498, "c": 9.644}, "sites": [["Bi", "2b", 0, 0, 0], ["U", "2c", "1/3", "2/3", 0.25], ["Ti", "2d", "2/3", "1/3", 0.25], ["O", "12i", 0.0235, 0.3717, 0.6393]], "relaxed_in": "r²SCAN+U (U = 1 eV on uranium and 1.4 eV on Ti)", "starting_structure": "a calculated one from the Alexandria database"}, "ground_state": {"method": "r²SCAN+U", "program": "dft", "energy_above_hull_meV_per_atom": 49, "magnetic_order": "ferromagnetic", "kind_of_order_is_decided_in_this_method": false}, "notes_on_the_results": {"notes": ["The remaining notes are on the crystal's structure and ground state.", "The magnetic order is undecided, since the lowest states are too close to rank with confidence.", "The gap depends on the order: in r²SCAN+U and on the same k-points, another state, with opposed spins and no net moment, has a gap that is 0.07 eV wider."], "on_the_method": {"known_error": "We have no test on magnets or on bands as narrow as its electrons' and holes', whose masses depend strongly on the functional and the U, and whose real carriers often hop as small polarons."}}, "run_times": {"this_property": ["r²SCAN+U single point with band energies, 6 runs (18 atoms, 196 k-points, spin-polarised): from 11 s (bands at 1 k-point) to 76 s (bands at 320 k-points) on 16 vCPUs, summing to 3.1 min.", "BoltzTraP2, band interpolation and Boltzmann transport (18 atoms, 13 bands, 236 irreducible k-points): 11 s on 4 vCPUs (AMD EPYC).", "Together these used 51 vCPU-minutes."]}}